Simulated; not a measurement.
{"formula": "Hf2Co2Zn3", "space_group": "C2/m", "property": "altermagnetism and spin splitting", "method": {"name": "r²SCAN", "program": "dft", "known_error": "Its classing of a given order agreed with a second analysis for all 137 antiferromagnets in our tests, so it is as sure as the calculated order and structure."}, "notes": ["The values leave out spin–orbit coupling.", "The remaining notes are on the crystal's structure and ground state.", "r²SCAN puts the magnetic metals Cr, Fe and Co too low in energy beside many of their compounds, so one that has been made can seem unstable, most of all where that element is among its competing phases.", "r²SCAN can give a metal moments that are too large, or that the real one lacks, and can choose the wrong order."], "values": {"is_altermagnet": false, "largest_spin_moment_within_a_sphere_μB": 1.02}, "structure": {"cell": {"a": 9.038, "b": 4.011, "c": 5.988, "beta": 103.36}, "sites": [["Hf", "4i", 0.3764, 0, 0.6434], ["Co", "4i", 0.0926, 0, 0.655], ["Zn", "2a", 0, 0, 0], ["Zn", "4i", 0.2965, 0, 0.1227]], "relaxed_in": "r²SCAN", "starting_structure": "a calculated one from the Alexandria database"}, "ground_state": {"method": "r²SCAN", "program": "dft", "energy_above_hull_meV_per_atom": 66, "magnetic_order": "antiferromagnetic"}, "notes_on_the_results": {"notes": ["In the calculated order, spins are parallel out to 4.01 Å, and opposed in all of the Co–Co pairs at 4.24 Å and in none at 4.57 Å. The real crystal's pattern can be another.", "It isn't an altermagnet, since a translation takes one spin's atoms to the other's, which makes the two spins' bands the same at every k-point. None of the orders that were searched is one."]}}